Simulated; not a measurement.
{"formula": "Ti2Pt2InSb", "space_group": "I-42d", "property": "elastic stiffness", "method": {"name": "r²SCAN, from the stresses under strains of about 1% with the atoms relaxed, at 0 K", "program": "dft", "known_error": "In our tests of r²SCAN on semiconductors and insulators without moments, the bulk modulus was typically 6% from the measured one (167 crystals), and the shear modulus 4%, mostly too high (57)."}, "notes": ["The constants are the independent ones, in Voigt's notation, with x along a and y in the plane of a and b.", "The first three moduli are a polycrystal's, as Hill's means of Reuss's and Voigt's bounds, and they give the sound speeds and the Debye temperature. The hydrostatic bulk modulus is a single crystal's, in the limit of zero pressure. The minimum conductivity is Cahill's estimate of what vibrations alone would carry in the same solid fully disordered, at high temperature, and isn't the crystal's.", "An elastically stable crystal can still have unstable vibrations.", "The values leave out spin–orbit coupling.", "The remaining notes are on the crystal's structure and ground state.", "In an intermetallic compound, boride, carbide or silicide of a transition metal, the gap in r²SCAN can be too wide as well as too narrow.", "With spin–orbit coupling a gap in r²SCAN is usually too narrow, so it needn't be nearer the real one than the gap without."], "structure": {"cell": {"a": 6.185, "c": 12.414}, "sites": [["Ti", "8c", 0, 0, 0.245], ["Pt", "8d", 0.2559, 0.25, 0.125], ["In", "4a", 0, 0, 0], ["Sb", "4b", 0, 0, 0.5]], "relaxed_in": "r²SCAN", "starting_structure": "a calculated one from the Open Quantum Materials Database"}, "values": {"bulk_modulus_GPa": 147, "shear_modulus_GPa": 58.6, "young_modulus_GPa": 155, "poisson_ratio": 0.32, "elastically_stable": true, "elastic_constants_GPa": {"C11": 212, "C12": 115, "C13": 115, "C33": 209, "C44": 66.8, "C66": 67.3}, "density_g_per_cm3": 10.1, "hydrostatic_bulk_modulus_GPa": 147, "bulk_modulus_bounds_GPa": [147, 147], "shear_modulus_bounds_GPa": [57.9, 59.4], "universal_anisotropy_index": 0.13, "bulk_over_shear_modulus": 2.5, "young_moduli_along_x_y_z_GPa": [131, 131, 129], "linear_compressibilities_along_x_y_z_per_TPa": [2.25, 2.25, 2.31], "longitudinal_sound_speed_km_per_s": 4.72, "transverse_sound_speed_km_per_s": 2.41, "mean_sound_speed_km_per_s": 2.7, "debye_temperature_K": 297, "minimum_lattice_thermal_conductivity_W_per_m_K": 0.73}, "ground_state": {"method": "r²SCAN", "program": "dft", "energy_above_hull_meV_per_atom": 0, "magnetic_order": "none"}, "run_times": {"this_property": ["r²SCAN relaxation in a fixed cell for the elastic constants, 4 runs (12 atoms, 245 k-points, 4 steps): 26 to 69 s each on 16 vCPUs (AMD EPYC), summing to 3.0 min."]}}